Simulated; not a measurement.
{"material": "amorphous Si₇₄Zr₁₈B₈ oxide", "family": "silicate glasses and oxynitrides", "design": {"base": "Si", "second": "B", "second_percent": 8, "third": "Zr", "third_percent": 18, "fourth": null, "fourth_percent": 0, "nitrogen": 0}, "nominal_atomic_percent": {"B": 2.7, "O": 66.22, "Si": 25.0, "Zr": 6.08}, "method": "One cell of this glass, which learned potentials quenched from the melt and DFT then relaxed. One cell's values scatter about the glass's. Springs kept the hot anions from pairing. So fast a quench leaves more disorder than a real glass has, and the composition may really crystallise or unmix. VASP then calculated the cells in r²SCAN+rVV10 at one k-point, without spin. A cell counts as relaxed if no force is over 0.15 eV/Å. A learned potential proposes how the ions follow a strain or a field, and directions in which it slides are pinned. That can leave one cell's modulus a fifth too high. The moduli are Voigt's averages, an upper bound. Neighbours are counted within 1.32 times the cation's usual distance to its three nearest anions, and their means are over the cations. The mean bond length averages each kind of bond's median. The formation energy is from the elements' crystals and molecules, whose runs had their own cutoff and k-meshes, with no correction. The electrons' responses are plain r²SCAN's. The spectrum is of independent electrons on a finer mesh, with the empty bands raised by HSE06's shift. Tauc's line is fitted where α is 30,000 to 200,000 per cm, and no gap is given where it ends well below the cells' lowest transitions. The index is at 633 nm, from ε∞ in a finite field, with that spectrum's dispersion.", "check_against_measurements": {"summary": "Against measurements on dense films and bulk glasses of oxides and oxynitrides, this method's mean error, and its root-mean-square error in a change, were: density 1% low and 5% (45 cases); Young's modulus 18% low and 21% (29 cases); index 1% high and 3% (34 cases); dielectric constant κ 3% low and 37% (76 cases); Tauc gap 13% low and 23% (31 cases, and 1 with no value). Over amorphous materials of all sorts, they were 1% high and 2% for 50 bond lengths, and 1% high and 13% for 53 coordination numbers. No formation energy or thermal conductivity was compared.", "properties": {"density": {"bar": "met", "least_change_taken_as_resolved": "12%"}, "Young's modulus": {"bar": "missed, with an error in a change of 21% (23% among films), against a bar of 11% and 64% for predicting no change", "least_change_taken_as_resolved": "26%"}, "refractive index": {"bar": "missed, with an error in a change of 4.1% among films, against a bar of 3.5% and 19% for predicting no change", "least_change_taken_as_resolved": "7%"}, "dielectric constant κ": {"bar": "missed, with an error in a change of 37% (45% among films), against a bar of 15% and 90% for predicting no change", "least_change_taken_as_resolved": "57%"}, "Tauc gap": {"bar": "missed, with an error in a change of 23%, against a bar of 9% and 39% for predicting no change", "least_change_taken_as_resolved": "26%"}, "mean bond length": {"bar": "missed, with an error in a change of 2.7% among films, against a bar of 2% and 22% for predicting no change", "least_change_taken_as_resolved": "4%"}, "mean coordination number": {"bar": "missed, with an error in a change of 13% (15% among films), against a bar of 10% and 69% for predicting no change", "least_change_taken_as_resolved": "17%"}}}, "atoms_in_the_cell": {"B": 2, "O": 65, "Si": 25, "Zr": 6}, "density_g_per_cm3": 2.612, "youngs_modulus_gpa": 56.151, "mean_coordination": 4.061, "mean_bond_length_angstrom": 1.689, "formation_energy_ev_per_atom": -3.014, "bulk_modulus_gpa": 37.592, "shear_modulus_gpa": 22.442, "failures": [], "structure_from_the_learned_potential": {"cubic_cell_side_angstrom": 11.391, "positions_angstrom": {"B": [[3.104, 10.789, 10.134], [0.011, 8.731, 0.894]], "O": [[0.837, 5.191, 9.96], [9.161, 4.399, 4.714], [5.799, 4.731, 4.547], [6.518, 4.23, 7.628], [8.65, 4.476, 0.321], [6.881, 10.708, 9.815], [5.575, 7.186, 10.293], [3.2, 4.856, 11.186], [0.489, 8.393, 11.047], [9.937, 6.298, 10.194], [7.776, 6.524, 4.621], [7.083, 0.344, 2.913], [2.505, 6.791, 8.788], [4.726, 1.854, 6.762], [10.389, 6.651, 5.372], [3.452, 3.255, 4.803], [9.258, 10.402, 8.547], [11.249, 7.651, 7.721], [8.678, 5.679, 7.018], [9.23, 2.891, 6.8], [6.452, 6.851, 7.585], [4.398, 10.445, 10.495], [5.685, 8.309, 5.683], [0.44, 10.575, 8.072], [5.479, 2.462, 3.305], [7.629, 5.731, 9.55], [10.331, 1.373, 8.64], [2.098, 10.237, 3.85], [1.034, 3.213, 0.226], [2.808, 4.163, 7.543], [7.676, 2.179, 4.751], [5.531, 7.082, 3.311], [2.358, 0.341, 10.67], [2.61, 9.894, 9.177], [8.903, 9.804, 11.178], [5.986, 1.167, 0.009], [6.101, 10.157, 0.957], [5.602, 9.684, 3.472], [3.463, 8.263, 4.444], [7.838, 8.356, 9.283], [1.381, 5.705, 1.21], [0.916, 8.296, 5.255], [4.786, 2.739, 9.782], [4.686, 8.628, 8.125], [7.795, 7.464, 0.336], [2.536, 9.873, 6.482], [7.691, 1.798, 8.601], [7.843, 2.743, 2.173], [10.211, 8.18, 1.339], [10.286, 2.082, 4.502], [4.021, 6.439, 6.732], [1.392, 6.015, 6.469], [10.225, 0.157, 6.296], [3.432, 7.787, 0.394], [6.135, 3.779, 0.427], [4.041, 4.708, 2.676], [3.9, 2.345, 0.914], [2.559, 0.799, 7.84], [1.168, 1.393, 5.605], [9.374, 3.77, 9.27], [0.64, 9.634, 1.714], [7.163, 5.306, 2.32], [1.365, 0.704, 2.183], [8.032, 9.281, 2.302], [11.095, 11.097, 3.911]], "Si": [[6.996, 1.911, 3.301], [4.629, 3.766, 3.856], [8.265, 9.87, 9.676], [5.063, 8.361, 4.211], [2.028, 10.704, 7.787], [7.15, 7.269, 10.251], [9.08, 2.863, 5.197], [8.731, 8.667, 0.965], [0.272, 7.17, 6.229], [5.144, 7.591, 7.021], [2.698, 5.773, 7.417], [5.859, 11.014, 11.024], [9.143, 2.441, 8.345], [1.555, 4.705, 11.296], [0.899, 10.729, 2.889], [10.422, 11.319, 7.881], [11.136, 0.836, 5.097], [7.31, 5.57, 7.834], [6.722, 10.24, 2.453], [5.16, 2.579, 11.337], [7.451, 4.064, 1.335], [9.05, 4.988, 10.25], [6.58, 5.883, 3.716], [2.248, 9.176, 5.04], [9.014, 5.836, 5.423]], "Zr": [[3.331, 6.046, 1.367], [2.792, 2.384, 6.49], [5.859, 2.476, 8.153], [3.807, 8.051, 9.848], [0.285, 7.046, 9.574], [2.105, 1.669, 0.699]]}}, "structure_relaxed_by_dft": {"cubic_cell_side_angstrom": 11.368, "positions_angstrom": {"B": [[3.086, 10.776, 10.117], [0.028, 8.716, 0.89]], "O": [[0.848, 5.186, 9.896], [9.135, 4.387, 4.697], [5.773, 4.716, 4.55], [6.512, 4.203, 7.622], [8.642, 4.466, 0.326], [6.861, 10.69, 9.79], [5.552, 7.133, 10.281], [3.209, 4.876, 11.149], [0.509, 8.387, 11.017], [9.929, 6.295, 10.181], [7.746, 6.515, 4.627], [7.064, 0.337, 2.908], [2.502, 6.791, 8.762], [4.713, 1.856, 6.704], [10.37, 6.638, 5.345], [3.406, 3.266, 4.786], [9.24, 10.369, 8.533], [11.214, 7.658, 7.69], [8.674, 5.656, 7.009], [9.229, 2.883, 6.786], [6.447, 6.827, 7.569], [4.382, 10.444, 10.472], [5.67, 8.313, 5.677], [0.448, 10.554, 8.042], [5.453, 2.448, 3.31], [7.622, 5.71, 9.534], [10.323, 1.363, 8.628], [2.121, 10.234, 3.844], [1.025, 3.226, 0.203], [2.811, 4.161, 7.538], [7.656, 2.163, 4.755], [5.514, 7.065, 3.306], [2.334, 0.345, 10.658], [2.597, 9.868, 9.165], [8.882, 9.774, 11.159], [5.972, 1.177, 0.01], [6.087, 10.133, 0.949], [5.569, 9.665, 3.454], [3.448, 8.229, 4.431], [7.809, 8.327, 9.271], [1.375, 5.717, 1.179], [0.91, 8.299, 5.235], [4.766, 2.734, 9.749], [4.702, 8.618, 8.135], [7.779, 7.432, 0.346], [2.554, 9.843, 6.476], [7.683, 1.782, 8.586], [7.821, 2.733, 2.176], [10.204, 8.161, 1.336], [10.269, 2.068, 4.486], [4.021, 6.44, 6.714], [1.393, 6.017, 6.448], [10.18, 0.15, 6.283], [3.435, 7.808, 0.416], [6.12, 3.783, 0.425], [4.035, 4.695, 2.655], [3.883, 2.349, 0.919], [2.592, 0.793, 7.848], [1.161, 1.347, 5.613], [9.368, 3.763, 9.249], [0.657, 9.616, 1.716], [7.149, 5.294, 2.325], [1.353, 0.726, 2.208], [8.013, 9.25, 2.308], [11.071, 11.041, 3.911]], "Si": [[6.973, 1.9, 3.303], [4.603, 3.757, 3.847], [8.24, 9.843, 9.658], [5.046, 8.345, 4.203], [2.038, 10.68, 7.773], [7.129, 7.234, 10.239], [9.063, 2.853, 5.186], [8.717, 8.637, 0.971], [0.267, 7.168, 6.203], [5.147, 7.585, 7.017], [2.696, 5.771, 7.399], [5.842, 11.0, 11.001], [9.134, 2.433, 8.33], [1.558, 4.712, 11.242], [0.91, 10.707, 2.888], [10.399, 11.286, 7.865], [11.102, 0.813, 5.087], [7.303, 5.545, 7.824], [6.704, 10.21, 2.447], [5.14, 2.586, 11.31], [7.439, 4.057, 1.334], [9.05, 4.979, 10.235], [6.559, 5.866, 3.716], [2.252, 9.162, 5.03], [8.994, 5.825, 5.41]], "Zr": [[3.322, 6.057, 1.37], [2.78, 2.382, 6.477], [5.845, 2.438, 8.124], [3.799, 8.034, 9.839], [0.293, 7.05, 9.54], [2.081, 1.681, 0.706]]}}, "run_times": ["melt and quench on the learned potential PET-MAD-S 1.6 (with VASP's single points, to correct its pressure), 6 runs (98 to 103 atoms): 2,678 to 8,295 s each on 4 vCPUs (AMD EPYC, Intel Xeon).", "r²SCAN+rVV10 relaxation in VASP, 6 runs (98 to 103 atoms): 337 to 1,993 s each on 16 vCPUs (AMD EPYC).", "r²SCAN response to a field in VASP, 4 runs (98 to 103 atoms): 1,131 to 2,935 s each on 16 vCPUs (AMD EPYC, Intel Xeon).", "r²SCAN response to a field in VASP (again, by damped steps, as the Born charges had missed their sum rule), 3 runs (98 to 103 atoms): 1,055 to 4,956 s each on 16 vCPUs (AMD EPYC, Intel Xeon).", "r²SCAN+rVV10 force constants in VASP, 4 runs (98 to 103 atoms): 407 to 1,733 s each on 16 vCPUs (AMD EPYC, Intel Xeon).", "r²SCAN+rVV10 elastic constants in VASP, 5 runs (98 to 103 atoms): 775 to 1,772 s each on 16 vCPUs (AMD EPYC, Intel Xeon).", "HSE06 levels in VASP, 4 runs (98 to 103 atoms): 129 to 221 s each on 16 vCPUs (AMD EPYC, Intel Xeon).", "r²SCAN optical spectrum in VASP, 4 runs (98 to 103 atoms): 583 to 1,348 s each on 16 vCPUs (AMD EPYC).", "r²SCAN+rVV10 elastic constants in VASP, with no result: 1,149 s on 16 vCPUs (AMD EPYC)."]}